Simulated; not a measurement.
{"formula": "NO3Br", "space_group": "P2_12_12_1", "property": "dielectric response", "method": {"name": "r²SCAN perturbation theory for the field, and r²SCAN+rVV10 finite displacements for the vibrations, at 0 K", "program": "dft", "known_error": "In our tests against measurements, in r²SCAN, electronic permittivities of main-group and closed-shell compounds were typically 4% too high (65 crystals), and static ones under 20 were 4% off (85, mostly measured at room temperature)."}, "notes": ["The indices and the reflectance, at normal incidence, hold well below the gap and above the vibrations, and the polarisability is by Clausius and Mossotti's relation. A single permittivity is a mean over directions, and the single index and the reflectance follow from the mean electronic permittivity. The principal indices are listed lowest first, and the birefringence is their spread.", "Tensors have x along a and y in the plane of a and b, and a Born tensor is that of the atom at its site's listed position, with a row for each direction of the field. An element's sites are numbered in the structure's order.", "The listed frequencies are harmonic, at Γ and transverse, with each degenerate set given once. Stability away from Γ wasn't calculated.", "The static permittivity is for a cell that keeps its shape, so it leaves out any part from a piezoelectric strain.", "The remaining notes are on the crystal's structure and ground state.", "The gap in r²SCAN+rVV10 is typically 20 to 30% too narrow, by our tests."], "values": {"static_permittivity": 13.8, "electronic_permittivity": 3.52, "ionic_permittivity": 10.2, "refractive_index": 1.88, "principal_refractive_indices": [1.533, 1.564, 2.403], "birefringence": 0.87, "reflectance_below_the_gap": 0.093, "electronic_polarisability_Å3_per_formula_unit": 8.32, "static_permittivity_tensor": [[2.6, 0, 0], [0, 2.48, 0], [0, 0, 36.2]], "electronic_permittivity_tensor": [[2.45, 0, 0], [0, 2.35, 0], [0, 0, 5.77]], "born_charges_e": [{"site": "N", "mean": 2.49, "tensor": [[1.29, -0.64, -0.06], [-0.81, 1.05, -0.01], [-0.09, -0.23, 5.13]]}, {"site": "Br", "mean": 1.44, "tensor": [[0.4, -0.06, -0.4], [-0.1, 0.31, 0.27], [-1.33, 0.87, 3.62]]}, {"site": "O1", "mean": -1.75, "tensor": [[-0.5, 0.18, 0.14], [0.25, -0.4, -0.12], [0.39, -0.22, -4.33]]}, {"site": "O2", "mean": -1.41, "tensor": [[-0.39, 0.16, -0.09], [0.21, -0.34, 0.1], [-0.35, 0.52, -3.51]]}, {"site": "O3", "mean": -0.77, "tensor": [[-0.79, 0.49, 0.01], [0.58, -0.62, -0.02], [-0.01, -0.03, -0.9]]}], "infrared_active_frequencies_cm-1": [53, 65, 67, 89, 90, 115, 120, 120, 136, 139, 148, 161, 161, 187, 199, 205, 207, 208, 225, 233, 239, 315, 406, 407, 691, 692, 707, 741, 742, 742, 764, 772, 773, 931, 953, 954, 1183, 1241, 1297, 1572, 1586, 1590], "permittivity_that_each_adds": [0.99, 0.08, 0.01, 0.0, 0.12, 0.0, 5.28, 0.0, 0.0, 0.0, 0.0, 0.0, 0.0, 0.01, 0.01, 0.01, 0.0, 2.55, 0.0, 0.0, 0.02, 0.57, 0.0, 0.0, 0.0, 0.0, 0.03, 0.0, 0.0, 0.0, 0.0, 0.0, 0.0, 0.18, 0.0, 0.0, 0.31, 0.0, 0.0, 0.01, 0.01, 0.02], "other_optical_frequencies_cm-1": [29, 42, 64, 82, 110, 132, 207, 236, 317, 708, 743, 764, 927, 1174, 1601], "highest_polar_longitudinal_frequency_cm-1": 1607}, "structure": {"cell": {"a": 4.078, "b": 6.507, "c": 11.492}, "sites": [["N", "4a", 0.1722, 0.0131, 0.4719], ["Br", "4a", 0.2394, 0.0202, 0.2308], ["O", "4a", 0.0287, 0.0745, 0.5618], ["O", "4a", 0.0319, 0.0945, 0.3768], ["O", "4a", 0.0988, 0.1008, 0.9669]], "relaxed_in": "r²SCAN+rVV10", "starting_structure": "a calculated one from the Materials Project"}, "ground_state": {"method": "r²SCAN+rVV10", "program": "dft", "energy_above_hull_meV_per_atom": 39, "magnetic_order": "none"}, "notes_on_the_results": {"notes": ["Of the 10.2 that the ions add to the mean permittivity, 5.28 comes from the vibration at 120 cm⁻¹ (kinetic energy 73% O, 16% N and 11% Br), 2.55 from that at 208 cm⁻¹ (57% O, 33% Br and 11% N) and 0.99 from that at 53 cm⁻¹ (67% Br and 28% O). The polar vibrations' mean frequency, weighted by what each adds and taken over inverse squares, is 112 cm⁻¹.", "The lowest optical vibration's kinetic energy is 60% Br and 32% O, and the highest one's 65% N and 35% O."]}, "run_times": {"this_property": ["r²SCAN+rVV10 finite-difference Γ-point phonons with their ground state (20 atoms, 60 k-points): 2.6 min on 16 vCPUs (Intel Xeon).", "r²SCAN DFPT permittivity and Born charges with their ground state (20 atoms, 60 k-points, further k-points of its own for the field's response): 63 s on 16 vCPUs (AMD EPYC).", "Together these used 59 vCPU-minutes."]}}